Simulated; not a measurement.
{"formula": "AgInGa", "space_group": "Pmmm", "property": "electric field gradients and quadrupole couplings", "method": {"name": "r²SCAN", "program": "dft", "known_error": "In our tests on 74 crystals, 83 quadrupole couplings of various elements lay typically 10% from the measured ones, and within 25% four times in five, though small ones can be far off."}, "notes": ["The gradients are for atoms at rest. Vzz is the tensor's principal value of largest size. A coupling is the size of eQVzz/h, for the isotope's tabulated quadrupole moment Q (Stone, IAEA, INDC(NDS)-0833, 2021).", "Spin–orbit coupling is left out, which can move the gradients at and beside In. In our tests it moved some heavy elements' by next to nothing, and Bi's in Bi₂Se₃ by over half."], "caution": "Some of these results are doubtful; see the notes after them.", "structure": {"cell": {"a": 3.024, "b": 6.314, "c": 6.509}, "sites": [["Ag", "2q", 0, 0, 0.2804], ["In", "2o", 0.5, 0.2747, 0], ["Ga", "2p", 0.5, 0.2989, 0.5]], "relaxed_in": "r²SCAN", "starting_structure": "a calculated one from the Alexandria database"}, "values": {"sites": {"Ag": {"Vzz_1e21_V_per_m2": 1.12, "asymmetry": 0.45}, "In": {"Vzz_1e21_V_per_m2": -4.18, "asymmetry": 0.76, "isotope": "115In", "quadrupole_coupling_size_MHz": 78.1, "highest_NQR_line_MHz": 12.4}, "Ga": {"Vzz_1e21_V_per_m2": -6.76, "asymmetry": 0.45, "Vzz_axis": "along b (towards a neighbouring Ga)", "isotope": "69Ga", "quadrupole_coupling_size_MHz": 28.0, "highest_NQR_line_MHz": 14.4}}}, "ground_state": {"method": "r²SCAN", "program": "dft", "energy_above_hull_meV_per_atom": 63, "magnetic_order": "none"}, "notes_on_the_results": {"notes": ["By Löwdin's projections, Ga's p orbital along the axis of Vzz holds 0.81 electrons, and the two across it 0.65 each on average. These counts move charge from anions to cations, so they compare only between sites with like neighbours, and to about 0.03 electron. In our tests an imbalance of under 0.2 electron followed the gradient poorly.", "At Ag and In, a coarser mesh of k-points may change the gradient by up to a quarter, or by 0.04 × 10²¹ V/m² where it is small.", "The remaining notes are on the crystal's structure and ground state.", "The crystal's relaxation moved far from the starting structure.", "The crystal's relaxation began in space group P2/m with 6 atoms in the primitive cell, and ended within 0.03 Å of the higher symmetry of space group Pmmm."]}, "run_times": {"this_property": ["r²SCAN single point with electric field gradients, 2 runs (6 atoms): 11 s (1,400 k-points) and 20 s (3,078 k-points) on 16 vCPUs (AMD EPYC).", "r²SCAN single point (6 atoms, 720 k-points): 25 s on 4 vCPUs (AMD EPYC).", "Together these used 9.9 vCPU-minutes."]}}